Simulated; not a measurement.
{"material": "amorphous B₀.₆Be₀.₄O₁.₃ on 4H-SiC", "family": "amorphous insulators on GaN and silicon carbide", "design": {"channel": "4H-SiC", "host": "B", "guest": "Be", "share": 0.4, "nitrogen": 0}, "what": "one cell of amorphous B₀.₆Be₀.₄O₁.₃", "formula": "Be24B36O78", "method": "Quenched from the melt with the learned potential PET-MAD, which also gave the vibrations, and relaxed with its cell in r²SCAN (our DFT code). The gap with vibrations is from one snapshot, so its difference from the gap at rest is noisy. A gap is at Γ. It passes over one filled level for every 20 anions, and up to as many empty ones that are spread over fewer than ten atoms. The optical permittivity is from r²SCAN in VASP.", "check_against_measurements": {"summary": "Barriers for holes were compared with 18 photoemission values from three groups, mostly of simple oxides on GaN. A change of insulator within one group's values was 0.63 eV off, against 1.03 eV for predicting no change, but among the metal oxides alone it was hardly better than predicting no change. Barriers for electrons failed the same check (1.6 eV off, no better than no change), and oxynitrides, the interface's own dipole and the other properties are unchecked.", "properties": {"barrier for holes": {"bar": "missed, with an error in a change of 0.63 eV, where 0.5 was allowed and predicting no change gives 1.03", "least_change_taken_as_resolved": "0.65 eV"}}, "failed": {"barrier for electrons": "an error in a change of 1.63 eV, against a bar of 0.50 and 1.60 for predicting no change"}}, "known_limit": "Against 12 measured cases on GaN and SiC, ten of this method's conduction edges were within about 0.8 eV, as often high as low. MgO's was about 3 eV too low, and that of an oxide of Al and Ti 1.5 eV too high. So a change in the barrier for electrons between insulators was no better than predicting none.", "caveats": ["By our own rule, a cell is partly crystallised if its cations' strongest Bragg peak is over half a perfect crystal's. Glassy ones have 0.15 to 0.4 of it, and some lie between.", "The hybrid's gaps of these glasses can miss those of real films by about 2 eV either way. Silica's is 9.9 eV against a measured 8.9 (Afanas'ev and Stesmans, 2000), and MgO's barriers on GaN are 2.3 eV for holes and 0.1 for electrons, against a measured 1.2 and 2.8 (Supardan and colleagues, 2019)."], "quench_ps": 15.0, "partly_crystallised": false, "density_g_cm3": 1.869, "optical_permittivity_zz": 2.221, "gap_ev": {"r2scan": 5.574, "hse06": 6.749, "dielectric_dependent_pbe0": 9.527, "dielectric_dependent_pbe0_with_vibrations": 8.723}, "cations": {"B": {"anions_around": 3.0, "median_bond_angstrom": 1.371}, "Be": {"anions_around": 3.417, "median_bond_angstrom": 1.573}}, "largest_force_left_ev_angstrom": 0.051, "structure_from_learned_potential": {"lattice_angstrom": [[11.821, 0.0, 0.0], [0.0, 11.821, 0.0], [0.0, 0.0, 11.821]], "sites_fractional": [["B", 0.8916, 0.0117, 0.5549], ["O", 0.0588, 0.3237, 0.8253], ["O", 0.8519, 0.5745, 0.0507], ["B", 0.3376, 0.3449, 0.8007], ["O", 0.5463, 0.5643, 0.7123], ["O", 0.8699, 0.1373, 0.1838], ["O", 0.4447, 0.0688, 0.9012], ["O", 0.8305, 0.9739, 0.4618], ["B", 0.4158, 0.1802, 0.5523], ["B", 0.9891, 0.6914, 0.3321], ["O", 0.4455, 0.1956, 0.0892], ["O", 0.7313, 0.2758, 0.901], ["O", 0.2867, 0.026, 0.7399], ["O", 0.0143, 0.7921, 0.2844], ["B", 0.745, 0.1625, 0.9151], ["O", 0.0363, 0.6588, 0.4294], ["O", 0.6769, 0.457, 0.9618], ["B", 0.4267, 0.2935, 0.1344], ["Be", 0.8511, 0.8305, 0.6117], ["O", 0.0934, 0.6128, 0.6081], ["O", 0.3359, 0.1375, 0.4768], ["O", 0.6377, 0.6498, 0.5548], ["B", 0.8011, 0.5831, 0.3068], ["B", 0.6009, 0.1358, 0.633], ["Be", 0.2681, 0.4396, 0.2108], ["B", 0.1848, 0.0587, 0.7732], ["B", 0.7062, 0.7473, 0.8922], ["B", 0.8689, 0.0225, 0.1659], ["O", 0.7757, 0.502, 0.3826], ["O", 0.6358, 0.2435, 0.6176], ["B", 0.2704, 0.6611, 0.1852], ["O", 0.1191, 0.1329, 0.7129], ["B", 0.952, 0.5278, 0.0063], ["O", 0.0731, 0.286, 0.5978], ["Be", 0.5609, 0.3318, 0.5689], ["O", 0.5441, 0.8124, 0.6328], ["B", 0.631, 0.7613, 0.5792], ["O", 0.6618, 0.6595, 0.9569], ["O", 0.5417, 0.5479, 0.1209], ["B", 0.2396, 0.4432, 0.4503], ["Be", 0.5507, 0.241, 0.3033], ["O", 0.8306, 0.2877, 0.3438], ["B", 0.6998, 0.0042, 0.0452], ["B", 0.7179, 0.2658, 0.3305], ["Be", 0.7743, 0.0331, 0.7298], ["Be", 0.5665, 0.5499, 0.9869], ["O", 0.2857, 0.661, 0.7093], ["O", 0.7275, 0.8257, 0.5451], ["O", 0.1138, 0.6253, 0.807], ["O", 0.2961, 0.6632, 0.4813], ["O", 0.4835, 0.3325, 0.2299], ["B", 0.9998, 0.4175, 0.8272], ["B", 0.4784, 0.5095, 0.79], ["O", 0.2583, 0.0997, 0.0205], ["O", 0.7457, 0.3251, 0.0979], ["O", 0.6737, 0.189, 0.2557], ["Be", 0.338, 0.3742, 0.6267], ["O", 0.3509, 0.3802, 0.0995], ["Be", 0.0502, 0.1552, 0.6081], ["Be", 0.3815, 0.1335, 0.9941], ["O", 0.3477, 0.9105, 0.1447], ["O", 0.5631, 0.5264, 0.3196], ["O", 0.2375, 0.5554, 0.1563], ["B", 0.1993, 0.0217, 0.9712], ["Be", 0.1307, 0.2703, 0.7318], ["O", 0.8129, 0.7816, 0.906], ["O", 0.4732, 0.5286, 0.8988], ["O", 0.9377, 0.7418, 0.5867], ["Be", 0.8519, 0.6617, 0.1495], ["O", 0.7876, 0.0877, 0.8439], ["Be", 0.5728, 0.0201, 0.3283], ["B", 0.0513, 0.3528, 0.5108], ["Be", 0.6336, 0.4619, 0.4087], ["O", 0.9133, 0.6173, 0.2775], ["Be", 0.6079, 0.6003, 0.2205], ["Be", 0.2538, 0.6123, 0.5935], ["O", 0.7762, 0.966, 0.1247], ["O", 0.6672, 0.0484, 0.6622], ["O", 0.0403, 0.2382, 0.3196], ["B", 0.4063, 0.9622, 0.2308], ["O", 0.6266, 0.9416, 0.9899], ["O", 0.7334, 0.6395, 0.2317], ["O", 0.9622, 0.4108, 0.4803], ["O", 0.6362, 0.955, 0.4164], ["O", 0.4897, 0.9046, 0.8039], ["O", 0.8679, 0.9553, 0.6583], ["O", 0.4976, 0.1324, 0.3604], ["O", 0.0463, 0.5615, 0.0557], ["Be", 0.3991, 0.0066, 0.7932], ["O", 0.2248, 0.7783, 0.8649], ["B", 0.3097, 0.3908, 0.9877], ["B", 0.9595, 0.8433, 0.1947], ["O", 0.4843, 0.1098, 0.6114], ["B", 0.1409, 0.8233, 0.9293], ["B", 0.3066, 0.6207, 0.3806], ["O", 0.2879, 0.4985, 0.359], ["O", 0.4076, 0.4229, 0.7429], ["B", 0.3874, 0.0957, 0.3821], ["O", 0.9657, 0.0934, 0.5413], ["O", 0.1908, 0.3414, 0.2312], ["O", 0.2393, 0.7433, 0.1104], ["O", 0.3521, 0.3138, 0.91], ["B", 0.5585, 0.8334, 0.7465], ["B", 0.2648, 0.8544, 0.0985], ["O", 0.0329, 0.8087, 0.9355], ["B", 0.1257, 0.309, 0.3139], ["O", 0.2306, 0.4635, 0.9591], ["O", 0.1374, 0.0228, 0.875], ["O", 0.5916, 0.4602, 0.5422], ["O", 0.34, 0.0187, 0.3116], ["B", 0.2128, 0.6879, 0.7904], ["O", 0.9934, 0.4866, 0.7289], ["O", 0.1517, 0.3653, 0.4278], ["O", 0.3238, 0.6839, 0.2844], ["B", 0.725, 0.9253, 0.473], ["Be", 0.5189, 0.4597, 0.2168], ["O", 0.2664, 0.4655, 0.5588], ["O", 0.6349, 0.3234, 0.3874], ["B", 0.5876, 0.557, 0.6059], ["O", 0.5177, 0.9555, 0.2329], ["O", 0.265, 0.3038, 0.7226], ["Be", 0.1668, 0.5332, 0.0434], ["O", 0.6503, 0.7844, 0.7956], ["O", 0.9048, 0.7787, 0.1163], ["Be", 0.7462, 0.2006, 0.1361], ["Be", 0.9145, 0.7944, 0.9782], ["Be", 0.5309, 0.9734, 0.9132], ["B", 0.7187, 0.3517, 0.9905], ["Be", 0.746, 0.5622, 0.9783], ["Be", 0.8607, 0.4006, 0.4095], ["B", 0.0174, 0.6758, 0.5433], ["O", 0.9354, 0.4561, 0.9179], ["O", 0.1942, 0.9049, 0.0162], ["O", 0.4281, 0.298, 0.5582], ["O", 0.7107, 0.1228, 0.0262], ["Be", 0.9239, 0.2104, 0.2805], ["O", 0.9621, 0.9586, 0.1935], ["B", 0.0633, 0.5747, 0.7185]]}, "structure_after_r2scan": {"lattice_angstrom": [[11.963, 0.238, 0.369], [0.238, 11.794, -0.066], [0.369, -0.066, 11.69]], "sites_fractional": [["B", 0.8941, 0.0087, 0.5484], ["O", 0.0702, 0.3067, 0.8213], ["O", 0.8511, 0.5742, 0.0487], ["B", 0.3389, 0.3468, 0.7975], ["O", 0.5405, 0.5721, 0.7133], ["O", 0.8734, 0.1371, 0.1828], ["O", 0.446, 0.0733, 0.9062], ["O", 0.8286, 0.9839, 0.4576], ["B", 0.4249, 0.1843, 0.5593], ["B", 0.9804, 0.676, 0.3348], ["O", 0.426, 0.1941, 0.0972], ["O", 0.7567, 0.2759, 0.8952], ["O", 0.3001, 0.0127, 0.7475], ["O", 0.9973, 0.7813, 0.2949], ["B", 0.7622, 0.1622, 0.911], ["O", 0.0332, 0.6367, 0.4255], ["O", 0.6914, 0.4581, 0.9531], ["B", 0.42, 0.2967, 0.1376], ["Be", 0.8476, 0.8234, 0.6087], ["O", 0.0923, 0.607, 0.6071], ["O", 0.3413, 0.1423, 0.4944], ["O", 0.6441, 0.65, 0.5527], ["B", 0.7965, 0.573, 0.3099], ["B", 0.6068, 0.1364, 0.6354], ["Be", 0.2581, 0.4559, 0.2088], ["B", 0.195, 0.0516, 0.7658], ["B", 0.7173, 0.748, 0.8892], ["B", 0.8672, 0.0218, 0.1699], ["O", 0.7693, 0.4908, 0.3843], ["O", 0.6436, 0.2402, 0.6107], ["B", 0.2654, 0.6755, 0.1853], ["O", 0.1409, 0.1207, 0.6914], ["B", 0.9558, 0.5266, 0.0076], ["O", 0.0785, 0.2762, 0.5904], ["Be", 0.5737, 0.3274, 0.5497], ["O", 0.5545, 0.8166, 0.6391], ["B", 0.6388, 0.7626, 0.5758], ["O", 0.6657, 0.661, 0.9486], ["O", 0.5494, 0.5431, 0.1188], ["B", 0.2324, 0.4417, 0.4434], ["Be", 0.5475, 0.2377, 0.3005], ["O", 0.8223, 0.2767, 0.3552], ["B", 0.7057, 0.0124, 0.0463], ["B", 0.7123, 0.2606, 0.3369], ["Be", 0.7773, 0.0274, 0.7279], ["Be", 0.5736, 0.5428, 0.9821], ["O", 0.2731, 0.651, 0.7106], ["O", 0.7329, 0.8257, 0.5355], ["O", 0.0949, 0.6358, 0.8084], ["O", 0.2891, 0.6604, 0.4805], ["O", 0.4815, 0.3319, 0.2284], ["B", 0.0137, 0.404, 0.8301], ["B", 0.4762, 0.5096, 0.79], ["O", 0.2458, 0.1143, 0.0088], ["O", 0.7566, 0.3303, 0.094], ["O", 0.6744, 0.1959, 0.2513], ["Be", 0.3441, 0.3768, 0.62], ["O", 0.3519, 0.3899, 0.1002], ["Be", 0.0576, 0.1444, 0.6008], ["Be", 0.3706, 0.1398, 0.9957], ["O", 0.332, 0.9366, 0.1462], ["O", 0.56, 0.5211, 0.3195], ["O", 0.2294, 0.5732, 0.1539], ["B", 0.1922, 0.0336, 0.9639], ["Be", 0.1443, 0.259, 0.7188], ["O", 0.8199, 0.7791, 0.911], ["O", 0.4795, 0.5181, 0.9018], ["O", 0.9293, 0.7263, 0.5864], ["Be", 0.847, 0.6564, 0.1539], ["O", 0.8011, 0.0814, 0.8391], ["Be", 0.5612, 0.0045, 0.3301], ["B", 0.0465, 0.3474, 0.5105], ["Be", 0.6295, 0.4615, 0.4085], ["O", 0.9073, 0.6056, 0.2801], ["Be", 0.6095, 0.5921, 0.2199], ["Be", 0.2444, 0.6079, 0.5926], ["O", 0.7777, 0.9711, 0.1253], ["O", 0.6688, 0.0474, 0.671], ["O", 0.0341, 0.2495, 0.3093], ["B", 0.3908, 0.9685, 0.2383], ["O", 0.6304, 0.9543, 0.9971], ["O", 0.7304, 0.631, 0.2368], ["O", 0.9505, 0.3982, 0.4895], ["O", 0.6438, 0.9519, 0.4056], ["O", 0.5005, 0.9012, 0.8192], ["O", 0.8688, 0.9472, 0.6498], ["O", 0.4955, 0.1285, 0.3581], ["O", 0.0428, 0.5688, 0.0553], ["Be", 0.4083, 0.0033, 0.8023], ["O", 0.2144, 0.7748, 0.8698], ["B", 0.3133, 0.3975, 0.9874], ["B", 0.9466, 0.836, 0.2064], ["O", 0.4919, 0.1136, 0.6176], ["B", 0.1358, 0.8326, 0.9388], ["B", 0.3011, 0.6214, 0.3763], ["O", 0.2811, 0.4995, 0.3496], ["O", 0.4027, 0.4308, 0.7412], ["B", 0.3844, 0.1022, 0.3911], ["O", 0.9716, 0.0848, 0.5388], ["O", 0.1701, 0.3677, 0.2157], ["O", 0.2359, 0.7637, 0.1179], ["O", 0.3533, 0.3152, 0.9076], ["B", 0.5734, 0.8358, 0.7522], ["B", 0.2587, 0.8738, 0.1002], ["O", 0.0287, 0.8286, 0.9576], ["B", 0.1124, 0.3245, 0.3012], ["O", 0.2356, 0.4726, 0.9591], ["O", 0.1335, 0.0307, 0.8683], ["O", 0.5927, 0.463, 0.5431], ["O", 0.3285, 0.0342, 0.3221], ["B", 0.1981, 0.6872, 0.793], ["O", 0.0091, 0.4754, 0.7327], ["O", 0.1422, 0.3724, 0.4206], ["O", 0.3213, 0.6878, 0.282], ["B", 0.7294, 0.9278, 0.4656], ["Be", 0.5191, 0.4574, 0.2155], ["O", 0.2639, 0.4573, 0.5504], ["O", 0.6235, 0.3181, 0.3967], ["B", 0.5885, 0.5608, 0.6061], ["O", 0.4984, 0.9406, 0.244], ["O", 0.2747, 0.3018, 0.718], ["Be", 0.1646, 0.5446, 0.0436], ["O", 0.6719, 0.7915, 0.7901], ["O", 0.8937, 0.775, 0.1277], ["Be", 0.7558, 0.2064, 0.1333], ["Be", 0.9111, 0.7972, 0.9889], ["Be", 0.5357, 0.9805, 0.9222], ["B", 0.736, 0.354, 0.9847], ["Be", 0.751, 0.5654, 0.975], ["Be", 0.8524, 0.3893, 0.4203], ["B", 0.0136, 0.6615, 0.5408], ["O", 0.9511, 0.4443, 0.9265], ["O", 0.1934, 0.9183, 0.0129], ["O", 0.4404, 0.3006, 0.5533], ["O", 0.7217, 0.1291, 0.0245], ["Be", 0.9225, 0.2089, 0.2809], ["O", 0.9516, 0.9513, 0.2062], ["B", 0.0611, 0.5726, 0.7212]]}, "run_times": ["r²SCAN and HSE06 on the channel's crystal in our DFT code (8 atoms): 8 s on 16 vCPUs (Intel Xeon).", "melt, quench and vibrations of the glass with PET-MAD, 6 runs (138 atoms): 2,445 to 4,229 s each on 4 vCPUs (AMD EPYC).", "r²SCAN relaxation of the glass in our DFT code, 6 runs (138 atoms): 174 to 626 s each on 16 vCPUs (Intel Xeon).", "levels of the glass in our DFT code, once with HSE06 and twice with dielectric-dependent PBE0, 6 runs (138 atoms): 273 to 420 s each on 16 vCPUs (Intel Xeon).", "melt and quench of the insulator on the channel with PET-MAD, 10 runs (311 atoms): 763 to 2,041 s each on 16 vCPUs (AMD EPYC, Intel Xeon).", "r²SCAN relaxation of the stack in our DFT code, 10 runs (407 atoms): 198 to 306 s each on 16 vCPUs (Intel Xeon)."]}